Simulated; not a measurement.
{"formula": "NaHoGeO4", "space_group": "Pnma", "property": "surface energy and band edges", "of": {"face": "(1 0 1)", "termination": "half a plane of Na, with 3 O at 0.56 Å beneath it as cut"}, "method": {"name": "r²SCAN on a slab, with HSE06 for the band edges that are marked so", "program": "our DFT code", "known_error": "In our tests on ten faces, ionisation energies were on average 0.4 eV off in HSE06 and 0.8 in r²SCAN, and up to 1.1 and 1.7 too low (MgO), and seven faces' affinities 0.3 and 0.4 eV off on average, and up to 0.9 and 1.2; the surface energy is untested."}, "notes": ["The band edges are the crystal's own, and leave out the face's states in the gap.", "The cut leaves half of one plane on each side, and a face that ends in a whole plane can have very different values.", "The cut breaks 15.0 Na–O (2.36 to 2.51 Å) and 7.5 Ho–O (2.25 to 2.33 Å) bonds per nm², for the two new faces together.", "The band edges leave out the 4f levels of Ho, which may really lie in the gap and set the ionisation energy or the affinity.", "The slab is bare and stoichiometric. A learned potential (PET-OMat) chose its cut and starting positions, from which r²SCAN relaxed it, with its middle held. A reconstruction may have been missed.", "The remaining notes are on the crystal's structure and ground state.", "Ho is calculated as trivalent, with its 4f electrons held in the core, so their moment and levels are left out. Its PAW file is pslibrary's, regenerated with an added f projector that was set by agreement with VASP.", "The gap in r²SCAN is usually too narrow, but the 4f levels that are left out, above all Pr's and Tb's, can really lie inside a wide gap, and make the real one narrower still."], "caution": "Some of these results are doubtful; see the notes after them.", "structure": {"cell": {"a": 11.363, "b": 6.406, "c": 5.252}, "sites": [["Na", "4a", 0, 0, 0], ["Ho", "4c", 0.2229, 0.25, 0.4959], ["Ge", "4c", 0.403, 0.25, 0.0552], ["O", "4c", 0.046, 0.25, 0.3247], ["O", "4c", 0.3897, 0.25, 0.7276], ["O", "8d", 0.1738, 0.5416, 0.7089]], "relaxed_in": "r²SCAN", "starting_structure": "a measured one from the Crystallography Open Database", "slab": {"atoms": 140, "thickness_A": 23.8, "surface_cell": {"a": 6.41, "b": 12.52, "gamma": 90.0}}}, "values": {"surface_energy_J_per_m2": 1.08, "ionisation_energy_eV": 5.51, "electron_affinity_eV": 1.13, "ionisation_energy_hse06_eV": 6.31, "electron_affinity_hse06_eV": 0.8, "gap_at_face_eV": 3.55, "filled_surface_states_above_valence_top_eV": 0.47, "empty_surface_states_below_conduction_bottom_eV": 0.37, "tensile_surface_stress_averaged_over_directions_N_per_m": 0.2, "outer_atoms_move_out_from_slab_middle_A": {"Na": -0.3}}, "ground_state": {"method": "r²SCAN", "program": "our DFT code", "energy_above_hull_meV_per_atom": 0, "magnetic_order_without_4f_moments": "none"}, "notes_on_the_results": {"notes": ["Relaxing moves O atoms by up to 1.2 Å, so the values are of a face that has rearranged, and may no longer end as it was cut.", "The lowest of the face's empty states lies only 1.50 eV under the vacuum level, and so may reach well outside the face."]}, "run_times": {"this_property": ["The learned potential PET-OMat, first guess at the structure, which DFT may not use (28 atoms): 7 s on 4 vCPUs (Intel Xeon).", "The learned potential PET-OMat, screening and relaxations of candidate slabs, 3 runs (at most 128 atoms): from 3.8 min (1 face) to 14 min (14 faces) on 16 vCPUs, summing to 25 min.", "Our DFT code, r²SCAN relaxation in a fixed cell (56 atoms, 8 k-points, cell with vacuum, 5 steps): 5.3 min on 4 vCPUs (AMD EPYC 7R43).", "Our DFT code, r²SCAN relaxation in a fixed cell, 5 runs (cell with vacuum): from 84 s (56 atoms, 8 k-points, 7 steps) to 3.8 min (140 atoms, 6 k-points, 6 steps) on 16 vCPUs (Intel Xeon), summing to 11 min.", "Our DFT code, r²SCAN single point, 5 runs: from 24 s (28 atoms, 32 k-points) to 59 s (56 atoms, 8 k-points, cell with vacuum) on 4 vCPUs (Intel Xeon), summing to 3.2 min.", "Our DFT code, r²SCAN single point, 7 runs (cell with vacuum): from 10 s (56 atoms, 6 k-points) to 2.0 min (140 atoms, 8 k-points) on 16 vCPUs, summing to 5.3 min.", "Our DFT code, r²SCAN single point with band energies, 3 runs (8 k-points, cell with vacuum): from 63 s (84 atoms, bands at 18 k-points) to 4.7 min (140 atoms, bands at 14 k-points) on 16 vCPUs, summing to 8.5 min.", "Our DFT code, r²SCAN single point with band energies, 2 runs (28 atoms, bands at 1 k-point): 19 s (18 k-points) and 20 s (16 k-points) on 4 vCPUs (Intel Xeon).", "Our DFT code, HSE06 single point, 3 runs: from 67 s (28 atoms, 18 k-points) to 25 min (56 atoms, 6 k-points, cell with vacuum) on 16 vCPUs (Intel Xeon), summing to 44 min.", "Our DFT code, HSE06 single point (84 atoms, 2 k-points, cell with vacuum): 23 min on 32 vCPUs (Intel Xeon).", "Together these used 38 vCPU-hours.", "These runs were for 3 cuts of its faces together."]}}